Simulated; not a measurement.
{"formula": "HfZrO4", "space_group": "I4_1/a", "property": "lattice thermal conductivity", "of": {"temperature_K": 300}, "method": {"name": "the phonons' Boltzmann equation with three-phonon, four-phonon and isotope scattering, and wave-like tunnelling between branches, on forces from r²SCAN", "program": "The DFT code, phono3py 4.13 and FourPhonon 1.3, with our own scripts for the force constants", "known_error": "In our test of r²SCAN near 300 K on 7 crystals with such strongly damped phonons, it was typically a factor of 1.4 from the measured value, and mostly too low."}, "notes": ["Hf and Zr are ordered here on sites with like surroundings, over which a real sample may mix them at random. The conductivity is the ordered model's. Scattering by disorder is left out, so the disordered alloy's may be several times lower, above all where it mixes unlike masses.", "The conductivity is a mean over directions, for the perfect lattice as it is at 0 K, whether or not that survives to this temperature.", "The force constants were fitted to the forces in 118 randomly displaced supercells, with Born charges found by perturbation theory with r²SCAN.", "The strongest bonds set the cubic forces' share, which says little of a loosely held atom.", "The carriers' medians are weighted by the heat that each mode carries, and that of the free path needn't be the product of the other two. These medians follow whichever modes still carry the heat, so more scattering can raise them.", "Branches are counted from the lowest at each wavevector.", "The phonons' mesh has 810 wavevectors, and a listed mode's share of the heat is that of all its equivalent wavevectors together. The modes nearest Γ also stand for the longer waves that the mesh misses, so their shares, and those of the lowest frequencies, depend on the mesh.", "Tunnelling between branches is in the conductivity, and is left out of the shares of the heat and of the medians.", "The grains' walls are taken to scatter every phonon. The values by axis within one grain have the bulk crystal's tunnelling.", "Wavevectors q are in the reciprocal axes of the conventional cell.", "The values leave out spin–orbit coupling.", "The remaining notes are on the crystal's structure and ground state.", "The gap in r²SCAN is typically 20 to 30% too narrow, by our tests."], "caution": "Some of these results are doubtful; see the notes after them.", "values": {"conductivity_W_per_m_K": 3.3, "conductivity_by_axis_W_per_m_K": {"a": 3.5, "b": 3.5, "c": 2.9}, "isotopically_pure_conductivity_W_per_m_K": 3.3, "conductivity_in_100_nm_grains_W_per_m_K": 3.1, "conductivity_by_axis_within_one_100_nm_grain_W_per_m_K": {"a": 3.3, "b": 3.3, "c": 2.7}, "frequency_below_which_heat_is_carried_in_100_nm_grains_cm-1": {"50%": 205, "90%": 514}, "percent_of_heat_by_the_lowest_three_branches_in_100_nm_grains": 30, "lattice_thermal_diffusivity_mm2_per_s": 1.2, "isochoric_heat_capacity_MJ_per_m3_K": 2.81, "heat_carriers": {"median_free_path_nm": 1.4, "median_speed_km_per_s": 3.5, "median_lifetime_ps": 0.34, "percent_of_heat_capacity_that_carries_half_the_heat": 14}, "frequency_below_which_heat_is_carried_cm-1": {"50%": 188, "90%": 505}, "percent_of_heat_by_frequency_cm-1": {"0 to 100": 35, "100 to 200": 17, "200 to 300": 14, "300 to 400": 15, "400 to 500": 9, "500 to 600": 8, "over 600": 2}, "percent_of_heat_by_branch": {"1": 9, "2": 13, "3": 11, "4": 2, "5": 4, "6": 3, "7 to 36": 57}, "modes_that_carry_the_most_heat": [{"branch": 3, "at": "q = (1/9, 0, 0)", "equivalent_wavevectors": 4, "frequency_cm-1": 55, "speed_km_per_s": 7.3, "lifetime_ps": 6.8, "percent_of_heat": 4.5}, {"branch": 2, "at": "q = (1/9, 0, 1/5)", "equivalent_wavevectors": 8, "frequency_cm-1": 39, "speed_km_per_s": 4.6, "lifetime_ps": 6.0, "percent_of_heat": 2.5}, {"branch": 3, "at": "q = (1/9, 0, 1/5)", "equivalent_wavevectors": 8, "frequency_cm-1": 55, "speed_km_per_s": 6.4, "lifetime_ps": 2.5, "percent_of_heat": 2.1}, {"branch": 2, "at": "q = (1/9, 1/9, 1/5)", "equivalent_wavevectors": 8, "frequency_cm-1": 42, "speed_km_per_s": 4.5, "lifetime_ps": 4.2, "percent_of_heat": 1.6}, {"branch": 3, "at": "q = (0, 0, 1/5)", "equivalent_wavevectors": 2, "frequency_cm-1": 39, "speed_km_per_s": 5.9, "lifetime_ps": 7.0, "percent_of_heat": 1.2}, {"branch": 2, "at": "q = (2/9, 0, 1/5)", "equivalent_wavevectors": 8, "frequency_cm-1": 47, "speed_km_per_s": 4.3, "lifetime_ps": 2.8, "percent_of_heat": 0.8}, {"branch": 1, "at": "q = (1/9, 2/9, 1/5)", "equivalent_wavevectors": 8, "frequency_cm-1": 51, "speed_km_per_s": 4.2, "lifetime_ps": 2.9, "percent_of_heat": 0.8}, {"branch": 3, "at": "q = (1/9, 1/9, 0)", "equivalent_wavevectors": 4, "frequency_cm-1": 67, "speed_km_per_s": 5.8, "lifetime_ps": 1.9, "percent_of_heat": 0.7}], "heat_capacity_weighted_anharmonic_linewidth_percent_of_frequency": 6.7, "cubic_forces_at_classical_thermal_displacements_percent_of_harmonic": 13, "four_phonon_percent_of_heat_carrying_phonons_scattering": 14, "tunnelling_percent_of_conductivity": 22}, "structure": {"origin_choice": 2, "cell": {"a": 5.076, "c": 10.43}, "sites": [["Hf", "4a", 0, 0.25, 0.125], ["Zr", "4b", 0, 0.25, 0.625], ["O", "16f", 0.2486, -0.0012, 0.7768]], "relaxed_in": "r²SCAN", "starting_structure": "a calculated one from the Materials Project"}, "ground_state": {"method": "r²SCAN", "program": "dft", "energy_above_hull_meV_per_atom": 38, "magnetic_order": "none"}, "notes_on_the_results": {"notes": ["The conductivity would be 16% higher without four-phonon scattering, and 5% lower in the relaxation-time approximation.", "Our own correction for the longest sound waves, which phono3py's mesh samples poorly, gives 5% of the conductivity.", "Tunnelling isn't calculated again for the mean values without four-phonon scattering, with one isotope of each element and in grains, but is held at 0.74 W/(m K).", "By the fitted force constants, the lowest optical mode at Γ is 75 cm⁻¹, moving the atoms mostly along c, with 59% of its kinetic energy on Hf, 23% on Zr and 18% on O; and the lowest mode of the waves that double the cell, at the zone-boundary point q = (0, 0, 1), is 38 cm⁻¹, moving the atoms mostly perpendicular to c, with 63% of its kinetic energy on Hf and 28% on Zr. Under 40 cm⁻¹ the fit can be off by tens of cm⁻¹, and can hide a weak instability.", "At 300 K its phonons are strongly damped. Heat then also shifts their frequencies, which is left out, and can change the value by a third or more.", "A separate calculation of its harmonic spectrum, by frozen waves, found no imaginary mode at its own wavevectors."]}, "run_times": {"this_property": ["Drawing of randomly displaced supercells: 2 s on 4 vCPUs (AMD EPYC).", "r²SCAN single point, 38 runs: from 9 s (60 atoms, 2×2×2 k-mesh) to 23 s (60 atoms, 12 k-points) on 16 vCPUs (AMD EPYC), summing to 9.0 min.", "r²SCAN single point, 84 runs: from 15 s (36 atoms, 6 k-points) to 43 s (60 atoms, 6 k-points) on 4 vCPUs (AMD EPYC), summing to 42 min.", "r²SCAN DFPT permittivity and Born charges with their ground state (12 atoms, 75 k-points, further k-points of its own for the field's response): 10 s on 16 vCPUs (AMD EPYC).", "phono3py and FourPhonon, phonon Boltzmann transport with three-phonon scattering and randomly sampled four-phonon processes, after a fit of force constants to given forces (12 atoms, 810 three-phonon q-points): 4.0 min on 16 vCPUs (AMD EPYC).", "Together these used 6.3 vCPU-hours."]}}